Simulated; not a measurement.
{"formula": "TiFeIrGa", "space_group": "F-43m", "property": "a calculation that gave no result", "of": {"calculation": "a search for hops corrected by DFT", "settings": {"ion": "Fe", "by": "interstitial", "charge": 0, "directions": 1}}, "method": {"name": "a search for hops corrected by DFT, for the crystal as relaxed in r²SCAN", "program": "UPET 0.3.1, and the DFT code"}, "notes": ["The remaining notes are on the crystal's structure and ground state.", "r²SCAN puts the magnetic metals Cr, Fe and Co too low in energy beside many of their compounds, so one that has been made can seem unstable, most of all where that element is among its competing phases.", "The ground state's two gaps alone don't show whether spin–orbit coupling has inverted the bands.", "r²SCAN can choose the wrong magnetic order, or give one to a crystal that really has none."], "caution": "The crystal's structure or ground state is in some doubt; see the notes after the results.", "structure": {"cell": {"a": 5.968}, "sites": [["Ti", "4a", 0, 0, 0], ["Fe", "4c", 0.25, 0.25, 0.25], ["Ir", "4d", 0.75, 0.75, 0.75], ["Ga", "4b", 0.5, 0.5, 0.5]], "relaxed_in": "r²SCAN", "starting_structure": "a calculated one from the Alexandria database"}, "ground_state": {"method": "r²SCAN", "program": "dft", "energy_above_hull_meV_per_atom": 46, "magnetic_order": "antiferromagnetic"}, "notes_on_the_results": {"notes": ["No barrier is given for interstitial Fe in a neutral cell, since DFT didn't settle the saddle in 10 steps from the learned potential's structure. The search ran in the learned potential PET-OMat, in a supercell of 128 atoms that repeats every 11.9 Å, with the crystal's lattice held. The supercell is neutral, but its interstitial may pass charge to the crystal's bands, and a real one may be charged. As the potential relaxes it in this supercell, without DFT, the interstitial can rest in several forms. Form A is a pair of Fe atoms 1.91 Å apart that share one Fe site. Form B, which is 0.19 eV higher, is at (0.16, 0.34, 0.34), with 1 Fe at 1.87 Å and 1 Ti at 2.09 Å. Energies are counted from the interstitial's lowest form, and the potential's values, in the same supercell, are in brackets. Those values, all of the potential's other figures below and the lengths of the hops come from structures that the potential relaxed and DFT didn't. The interstitial's hops calculated in r²SCAN are one from form A to form A, in which 3 atoms move, but not in step, by 3.36, 0.95 and 0.95 Å, with its saddle at 1.11 eV (0.93); one from form A to form A, in which 3 atoms move together, by 2.31, 0.97 and 0.95 Å, at 1.16 eV (0.89); one from form A to form A, in which 3 atoms move, but not in step, by 3.53, 0.95 and 0.95 Å, at 2.09 eV (0.93). DFT's steps broke off before they had settled the saddle at 2.09 eV, so that energy is only the last step's, and is no result. The potential's own energies, on structures that it relaxed and DFT didn't, give 0.89 eV in this supercell. Taken as they stand, DFT's give a path in all three directions at 1.11 eV. That figure comes from a run that broke down, so it is no result. The path also needs 1 other kind of hop, with a lower saddle, which only the potential calculated. For such a defect a potential can be much farther from DFT than for a simple ion in a salt. In the supercell the potential has 0.89 eV for the saddle that limits its own easiest path, and on the same structures, with no atom moved, a second potential, MACE-MPA-0, has 0.72 eV.", "The remaining notes are on the crystal's structure and ground state.", "Calculated moments can open a gap as narrow as this crystal's in one that is really a metal, as r²SCAN's do in TaSe₂, though a real gap may also be wider."]}, "run_times": {"this_calculation": ["The learned potential PET-OMat, relaxations and nudged elastic bands for an interstitial's hops, then single points of the smaller cell in MACE-MPA-0 (129 atoms, at least 11 paths, minima and saddles relaxed again with 257 atoms): 2.4 h on 16 vCPUs (AMD EPYC).", "The learned potential PET-OMat, finite-difference Hessian to precondition DFT's steps, 4 runs (129 atoms): 2.4 to 3.5 min each on 4 vCPUs (AMD EPYC), summing to 11 min.", "r²SCAN single point, 22 runs (129 atoms, 4 k-points, spin-polarised): 2.0 to 5.6 min each on 16 vCPUs, summing to 69 min.", "Together these used 57 vCPU-hours."]}}